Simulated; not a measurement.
{"formula": "Au2TcBr6", "space_group": "C2/c", "property": "magnetic ordering temperature, exchange couplings and magnons", "method": {"name": "r²SCAN+rVV10 fit to collinear orders' energies, with a classical Monte Carlo", "program": "The DFT code and UppASD 6.0.2", "known_error": "On insulators in our tests, it came within a quarter of the measured ordering temperature for 8 of 17, and was mostly too high."}, "notes": ["These values belong to the calculated collinear order, which may well not be the real one, and another order would have others.", "The couplings are from the energies of collinear orders, with the relaxed crystal held. 10 runs were made, in cells of up to 36 atoms. The k-meshes have 20 to 40 points.", "The model leaves out anisotropy, which can hold a collinear order against a small gain.", "The Curie–Weiss temperature is much rougher than an ordering temperature, and can have the wrong sign where couplings compete.", "A coupling's neighbours are the number of such pairs that an atom of its first site has, on average.", "With the same couplings, quantum spins S would have mean-field and Curie–Weiss temperatures (S + 1)/S times as large as these classical ones.", "The values leave out spin–orbit coupling.", "The remaining notes are on the crystal's structure and ground state.", "Without a U, the gap in r²SCAN+rVV10 of a compound with moments on an open d shell can be several times too narrow.", "r²SCAN+rVV10 can choose the wrong magnetic order, or give one to a crystal that really has none."], "caution": "Some of these results are doubtful; see the notes after them.", "structure": {"cell": {"a": 12.769, "b": 13.068, "c": 6.244, "beta": 90.98}, "sites": [["Au", "8f", 0.1147, 0.0018, 0.3253], ["Tc", "4e", 0, 0.4184, 0.25], ["Br", "8f", 0.1125, 0.4344, 0.5849], ["Br", "8f", 0.1178, 0.2944, 0.0999], ["Br", "8f", 0.1247, 0.1434, 0.5801]], "relaxed_in": "r²SCAN+rVV10", "starting_structure": "a calculated one from the Alexandria database"}, "values": {"neel_temperature_K": null, "mean_field_temperature_K": null, "curie_weiss_temperature_K": -1.9, "model_keeps_the_order": false, "magnon_bandwidth_meV": null, "mean_spins_with_what_they_induce_μB": {"Tc": 3.0}, "chief_couplings": [{"pair": "Tc–Tc", "distance_Å": 3.78, "neighbours": 2, "spins": "half opposed", "J_meV": 4.44}, {"pair": "Tc–Tc", "distance_Å": 6.24, "neighbours": 2, "spins": "opposed", "J_meV": -4.29}, {"pair": "Tc–Tc", "distance_Å": 8.32, "neighbours": 2, "spins": "opposed", "J_meV": -0.41}]}, "ground_state": {"method": "r²SCAN+rVV10", "program": "dft", "energy_above_hull_meV_per_atom": 42, "magnetic_order": "antiferromagnetic"}, "notes_on_the_results": {"notes": ["They are fitted to E = −Σ J e·e over pairs of unit vectors, so a positive J favours parallel spins. There are 3 couplings, out to 8.3 Å, which take in those of longer bonds. The fit misses the energies by 0.22 meV per spin, where those energies span 14 meV per spin. So large a misfit could hide weak couplings that matter, so the results are rough.", "All of one atom's couplings add up to: Tc +9.39 meV. In such a sum each counts as positive where it favours this order. In the model, parallel spins lie 4.9 meV per spin above this order, with the structure held.", "Cooled in UppASD, the model ends in a spiral or canted state, 0.57 meV per spin below this order. That gain is 10.9% of the cooled state's energy. In that state the Tc–Tc pairs at 3.78 Å that are opposed in this order have a mean cosine of +0.26, and the Tc–Tc pairs at 3.78 Å that are parallel in this order have a mean cosine of +0.24.", "In a classical Monte Carlo (UppASD) the cooled state orders at 13 K, against 41 K in mean field. Since that state isn't the collinear order that was calculated, neither of its temperatures is given as a value."]}, "run_times": {"this_property": ["r²SCAN+rVV10 single point, 10 runs (spin-polarised): from 17 s (18 atoms, 40 k-points) to 95 s (36 atoms, 24 k-points) on 16 vCPUs (Intel Xeon), summing to 8.2 min.", "UppASD, classical Heisenberg Monte Carlo temperature scan with the model's ground state (4 spins and 12 couplings per cell, supercells of some thousands of spins): 27 s on 16 vCPUs (AMD EPYC).", "Together these used 2.3 vCPU-hours."]}}